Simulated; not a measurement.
{"formula": "CaAu2Bi", "space_group": "Fm-3m", "property": "plasma frequency and Fermi velocity", "method": {"name": "r²SCAN", "program": "The DFT code and BoltzTraP2 26.3.1", "known_error": "In our tests on 28 metals, its plasma frequencies missed the measured ones by 13% in the median and were mostly too high, most of all in the magnets Fe and FeSn, at 1.7 and 2.6 times the measured."}, "notes": ["BoltzTraP2 interpolated the bands from 195 irreducible k-points. The sums over the Fermi surface are at 300 K, without spin–orbit coupling. The plasma frequency is Drude's, unscreened. All electrons are taken to have one mean free path λ, which isn't calculated. Correlations that make electrons heavier are left out."], "structure": {"cell": {"a": 7.174}, "sites": [["Ca", "4a", 0, 0, 0], ["Au", "8c", 0.25, 0.25, 0.25], ["Bi", "4b", 0.5, 0.5, 0.5]], "relaxed_in": "r²SCAN", "starting_structure": "a calculated one from the Alexandria database"}, "values": {"plasma_frequency_eV": 6.41, "rms_fermi_velocity_1e5_m_per_s": 8.36, "resistivity_times_mean_free_path_1e-16_ohm_m2": 10.9}, "ground_state": {"method": "r²SCAN", "program": "dft", "energy_above_hull_meV_per_atom": 111, "magnetic_order": "none"}, "notes_on_the_results": {"notes": ["On their own k-mesh, these sums have 0.52 states per eV and atom at the Fermi level."]}, "run_times": {"this_property": ["r²SCAN single point with band energies, 5 runs (4 atoms, 8×8×8 k-mesh): from 7 s (bands at 35 k-points) to 13 s (bands at 320 k-points) on 4 vCPUs (AMD EPYC), summing to 49 s.", "BoltzTraP2, band interpolation and Boltzmann transport, 3 runs (4 atoms, 3 bands): from 8 s (35 irreducible k-points) to 8 s (195 irreducible k-points) on 4 vCPUs (Intel Xeon), summing to 24 s.", "Together these used 4.9 vCPU-minutes."]}}